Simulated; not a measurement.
{"formula": "AgCuInGaTe4", "space_group": "I-4", "property": "surface energy and band edges", "of": {"face": "(0 0 1)", "terminations": ["half a plane of CuIn, with 2 Te at 1.52 Å beneath it as cut", "half a plane of CuIn, with 2 Te at 1.52 Å beneath it as cut"]}, "method": {"name": "r²SCAN+rVV10 on a slab, with HSE06 for the band edges that are marked so", "program": "dft", "known_error": "In our tests on ten faces, ionisation energies were on average 0.4 eV off in HSE06 and 0.8 in r²SCAN, and up to 1.1 and 1.7 too low (MgO), and seven faces' affinities 0.3 and 0.4 eV off on average, and up to 0.9 and 1.2; the surface energy is untested."}, "notes": ["The cut leaves half of one plane on each side, and a face that ends in a whole plane can have very different values.", "The cut breaks 5.1 Cu–Te (2.57 Å) and 5.1 In–Te (2.81 Å) bonds per nm², for the two new faces together.", "The slab's two sides end in the same planes, but their atoms may lie differently, so its energy and stress are their means, and any pair of numbers has one for each.", "The slab is bare and stoichiometric. A learned potential (PET-OMat) chose its cut and starting positions, from which r²SCAN+rVV10 relaxed it, with its middle held. A reconstruction may have been missed.", "The remaining notes are on the crystal's structure and ground state.", "r²SCAN+rVV10 puts Cu's and Ag's filled d levels too high, so such a compound's gap is typically 0.6 to 1.1 eV too narrow, and can close.", "With spin–orbit coupling a gap in r²SCAN+rVV10 is usually too narrow, so it needn't be nearer the real one than the gap without."], "caution": "Some of these results are doubtful; see the notes after them.", "values": {"mean_surface_energy_J_per_m2": 0.62, "ionisation_energy_eV": [4.74, 4.74], "electron_affinity_eV": [4.16, 4.16], "ionisation_energy_hse06_eV": [5.03, 5.03], "electron_affinity_hse06_eV": [3.93, 3.92], "mean_tensile_surface_stress_averaged_over_directions_N_per_m": 0.9, "outer_atoms_move_out_from_slab_middle_A": [{"Cu": -2.28, "In": -0.32}, {"Cu": -2.15, "In": -0.3}]}, "structure": {"cell": {"a": 6.256, "c": 12.25}, "sites": [["Ag", "2a", 0, 0, 0], ["Cu", "2c", 0, 0.5, 0.25], ["In", "2d", 0, 0.5, 0.75], ["Ga", "2b", 0, 0, 0.5], ["Te", "8g", 0.2241, 0.2581, 0.3744]], "relaxed_in": "r²SCAN+rVV10", "starting_structure": "a calculated one from the Materials Project", "slab": {"atoms": 64, "thickness_A": 24.5, "surface_cell": {"a": 6.26, "b": 12.51, "gamma": 90.0}}}, "ground_state": {"method": "r²SCAN+rVV10", "program": "dft", "energy_above_hull_meV_per_atom": 5, "magnetic_order": "none"}, "notes_on_the_results": {"notes": ["Relaxing forms new Cu–Ga bonds of 2.74 Å.", "It moves In atoms by up to 2.7 Å, so the values are of a face that has rearranged, and may no longer end as it was cut.", "The values leave out spin–orbit coupling, which takes the crystal's gap from 0.58 to 0.40 eV, and can move both band edges.", "Another cut of this face gives 0.63 J/m², as the mean of its two sides.", "Another cut of this face, which the learned potential puts about as low or lower, wasn't calculated to the end or failed a check."]}, "run_times": {"this_property": ["The learned potential PET-OMat, first guess at the structure, which DFT may not use (8 atoms): 8 s on 4 vCPUs (Intel Xeon).", "The learned potential PET-OMat, screening and relaxations of candidate slabs, 3 runs (at most 128 atoms): from 56 s (1 face) to 5.3 min (14 faces) on 16 vCPUs (AMD EPYC), summing to 8.0 min.", "r²SCAN+rVV10 single point, 26 runs: from 23 s (24 atoms, 9 k-points, cell with vacuum) to 11 min (64 atoms, 45 k-points, cell with vacuum) on 16 vCPUs, summing to 47 min.", "r²SCAN+rVV10 single point, 4 runs: from 17 s (8 atoms, 140 k-points) to 3.4 min (24 atoms, 20 k-points, cell with vacuum) on 4 vCPUs, summing to 5.9 min.", "r²SCAN+rVV10 relaxation in a fixed cell, 2 runs (24 atoms, cell with vacuum, 5 steps): 1.7 min (12 k-points) and 2.0 min (9 k-points) on 4 vCPUs.", "r²SCAN+rVV10 relaxation in a fixed cell, 8 runs (cell with vacuum): from 49 s (32 atoms, 12 k-points, 6 steps) to 5.0 min (48 atoms, 8 k-points, 16 steps) on 16 vCPUs (AMD EPYC), summing to 19 min.", "r²SCAN+rVV10 single point with band energies, 5 runs (cell with vacuum): from 72 s (32 atoms, 20 k-points, bands at 20 k-points) to 5.1 min (64 atoms, 15 k-points, bands at 17 k-points) on 16 vCPUs (AMD EPYC), summing to 14 min.", "r²SCAN+rVV10 single point with band energies (8 atoms, 75 k-points, bands at 1 k-point): 12 s on 4 vCPUs (AMD EPYC).", "HSE06 single point with band energies (8 atoms, 75 k-points, bands at 1 k-point): 34 s on 16 vCPUs (Intel Xeon).", "HSE06 single point, 3 runs (24 atoms, 9 k-points, cell with vacuum): 13 to 26 min each on 16 vCPUs, summing to 54 min.", "HSE06 single point, 2 runs (48 atoms, 6 k-points, cell with vacuum): 38 to 40 min each on 32 vCPUs (AMD EPYC).", "Together these used 80 vCPU-hours.", "These runs were for 6 cuts of its faces together."]}}